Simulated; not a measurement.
{"formula": "BiAm3Sn4O14", "space_group": "R-3m", "property": "electric field gradients and quadrupole couplings", "method": {"name": "r²SCAN", "program": "dft", "known_error": "In our tests on 74 crystals, none a known magnet or with a U, 83 quadrupole couplings lay typically 10% from the measured ones, but small ones can be far off, and in four salts with nearly degenerate d orbitals Fe's Mössbauer splittings were mostly 1.6 to 3 times too large."}, "notes": ["The gradients are for atoms at rest. Vzz is the tensor's principal value of largest size. A coupling is the size of eQVzz/h, for the isotope's tabulated quadrupole moment Q (Stone, IAEA, INDC(NDS)-0833, 2021, and for Bi arXiv:2503.19488). A site's number counts its element's sites in the structure's order. The gradients are calculated with harder PAW data than usual, which can change the gradients at elements other than Bi by about a tenth.", "Spin–orbit coupling is left out, which can move the gradients at and beside Bi, Am and Sn. In our tests it moved some heavy elements' by next to nothing, and Bi's in Bi₂Se₃ by over half.", "The gradients are those of the magnetic state, whose order, uneven filling of the orbitals or slight distortion can give a site a gradient or an asymmetry that the structure's symmetry forbids. Where it makes a site's atoms differ, the largest is given. An NQR line leaves out the hyperfine field of that order, which would split it.", "The remaining notes are on the crystal's structure and ground state.", "Nearly all the compounds of Am from which the hull is built are copies of like elements' compounds, so a missing competing phase is likelier than usual.", "A partly filled 5f shell has several states in r²SCAN, and a calculation can end in one that is up to 0.1 eV per atom above the lowest, with another gap and another ranking of the magnetic orders. In our tests against measurement, r²SCAN bound trivalent americium too weakly, by about 0.8 eV for each Am atom, and tetravalent by 0.4. So it can make americium divalent where it really isn't.", "The ground state's moments on americium are the spins alone, without the orbital moments that spin–orbit coupling brings. In trivalent americium, the usual kind, the orbital moment cancels the spin, so americium may really have no moment.", "r²SCAN puts the filled 5f levels of americium too high and the empty ones too low, so the real gap may be much wider than r²SCAN's, as it was by 1.5 to 2 eV in our tests of three dioxides.", "r²SCAN can choose the wrong magnetic order, or give one to a crystal that really has none."], "caution": "The crystal's structure or ground state is in some doubt; see the notes after the results.", "values": {"sites": {"Bi": {"Vzz_1e21_V_per_m2": -19.9, "asymmetry": 0.0, "Vzz_axis": "along c (towards a neighbouring O)", "isotope": "209Bi", "quadrupole_coupling_size_MHz": 203, "highest_NQR_line_MHz": 33.8}, "Am": {"Vzz_1e21_V_per_m2": null}, "Sn1": {"Vzz_1e21_V_per_m2": 8.39, "asymmetry": 0.0}, "Sn2": {"Vzz_1e21_V_per_m2": 7.98, "asymmetry": 0.05}, "O1": {"Vzz_1e21_V_per_m2": 2.2, "asymmetry": 0.0, "isotope": "17O", "quadrupole_coupling_size_MHz": 1.36, "highest_NQR_line_MHz": 0.409}, "O2": {"Vzz_1e21_V_per_m2": -5.39, "asymmetry": 0.43, "isotope": "17O", "quadrupole_coupling_size_MHz": 3.33, "highest_NQR_line_MHz": 0.967}, "O3": {"Vzz_1e21_V_per_m2": -5.63, "asymmetry": 0.53, "isotope": "17O", "quadrupole_coupling_size_MHz": 3.49, "highest_NQR_line_MHz": 0.997}}}, "structure": {"cell": {"a": 7.49, "c": 18.314}, "sites": [["Bi", "3a", 0, 0, 0], ["Am", "9d", 0.5, 0, 0.5], ["Sn", "3b", 0, 0, 0.5], ["Sn", "9e", 0.5, 0, 0], ["O", "6c", 0, 0, 0.1263], ["O", "18h", 0.1379, 0.8621, 0.6943], ["O", "18h", 0.1389, 0.8611, 0.4445]], "relaxed_in": "r²SCAN", "starting_structure": "a guess, made by putting other elements into another crystal's structure, with its cell estimated from like compounds, by learned potentials and a fit to DFT's volumes"}, "ground_state": {"method": "r²SCAN", "program": "dft", "energy_above_hull_meV_per_atom": 6, "magnetic_order": "ferromagnetic", "kind_of_order_is_decided_in_this_method": false}, "notes_on_the_results": {"notes": ["In 10²¹ V/m², Vzz comes out as −26.2 (asymmetry 0.02) at Am. That isn't given as a value, since the f shell may be partly filled, and this calculation can't be relied on for which of its orbitals are filled.", "By Löwdin's projections, Bi's p orbital along the axis of Vzz holds 0.50 electrons, and the two across it 0.49 each on average. These counts move charge from anions to cations, so they compare only between sites with like neighbours, and to about 0.03 electron. In our tests an imbalance of under 0.2 electron followed the gradient poorly.", "The remaining notes are on the crystal's structure and ground state.", "The magnetic order is undecided, since the lowest states are too close to rank with confidence.", "The gap depends on the order: in r²SCAN and on the same k-points, another state, with opposed spins and no net moment, has a gap that is 0.12 eV wider."]}, "run_times": {"this_property": ["r²SCAN single point with electric field gradients (22 atoms, 128 k-points, spin-polarised, 800 eV cutoff): 99 s on 16 vCPUs (Intel Xeon).", "r²SCAN single point (22 atoms, 128 k-points, spin-polarised): 44 s on 16 vCPUs (Intel Xeon).", "Together these used 38 vCPU-minutes."]}}